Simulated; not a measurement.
{"material": "K₀.₅Na₀.₅TaO₃/Sr₀.₅Ca₀.₅Sn₀.₂₅Ge₀.₇₅O₃ on K₀.₅Na₀.₅TaO₃(001)", "family": "junctions of perovskite oxides", "design": {"substrate": "K0.5Na0.5TaO3", "face": "001", "first": "K0.5Na0.5TaO3", "second": "Sr0.5Ca0.5Sn0.25Ge0.75O3"}, "junction": "K₀.₅Na₀.₅TaO₃/Sr₀.₅Ca₀.₅Sn₀.₂₅Ge₀.₇₅O₃ on K₀.₅Na₀.₅TaO₃(001)", "structure": "perovskite", "substrate": "K₀.₅Na₀.₅TaO₃", "face": "(001)", "method": {"program": "dft", "version": "0.2.0 for most permittivities and relaxations of superlattices", "settings": "PAW at 520 eV. Each layer is relaxed in r²SCAN as a strained bulk crystal. Its band edges are those of a dielectric-dependent hybrid, which is PBE0 with its share of exact exchange set once to the inverse of the layer's electronic permittivity in r²SCAN. r²SCAN adds the shifts from a finer k-mesh and from spin–orbit coupling. The potentials at the atoms of an r²SCAN superlattice line up the two layers, whose middles are held while the interfaces relax, and the barriers are the mean of its two interfaces'."}, "check_against_measurements": {"summary": "The barrier for holes was compared with five measured junctions (Schafranek et al., 2011; Treske et al., 2015; Baniecki et al., 2017; Kim et al., 2019; Hoffmann et al., 2026), which are too few for a verdict. Two of the five are photoemission values that their authors think 0.3 and 0.4 eV too small, and two more junctions were left out since laboratories disagree. Its mean error was 0.58 eV in a value, more than the measured values' mean size of 0.34 eV, and 0.43 eV in a change between two junctions, which beats predicting no change (0.73 eV) only through one of the five. Two barriers calculated as 1.1 eV were measured as 0.16 and 0.30 eV, and one calculated as −0.54 eV as 0.15 eV. HSE06, which hadn't been chosen beforehand, did better on the same five, with 0.37 eV in a value and 0.16 eV in a change. The barrier for electrons did worse than predicting no change, with a mean error of 1.2 eV on six junctions, whose values were derived from valence offsets and gaps, or from tunnelling fits that their authors call underestimates (Kim et al., 2017 and 2019; Cho et al., 2021). Alloys and the gaps are unchecked.", "properties": {"barrier for holes": {"bar": "missed, with too few cases, an error in a change of 0.43 eV, against a bar of 0.35 and 0.73 for predicting no change, and an error in a value of 0.58 eV, against a bar of 0.17", "least_change_taken_as_resolved": "0.75 eV"}}, "failed": {"barrier for electrons": "an error in a change of 0.83 eV, against a bar of 0.13 and 0.27 for predicting no change"}}, "warnings": "An alloy is one small ordered cell, the interfaces are undoped, and the atoms don't vibrate. Whether a layer could be grown, or would relax its strain, separate or take another structure, is untested. Each bulk layer keeps a centre of inversion, so a ferroelectric is calculated unpolarised. The superlattice's free planes can polarise. In five junctions with a titanate, barring their moves in the plane changed the r²SCAN line-up by up to 0.05 eV. Relaxed in the DFT code's r²SCAN, eleven alloys' lattice constants lay from 0.1% below to 0.8% above the interpolated ones, so an alloy's strains can be out by that much. Two B cations in equal amounts are in rock-salt order, whose gap may be far from a random alloy's. The layers share an AO plane at one interface and a BO₂ plane at the other, and the barriers are the mean of the two. Those planes leave no charge even where the cations' valences differ, so any electron gas is left out.", "definitions": "The barrier for electrons is the second layer's conduction edge less the first's, and that for holes is the first's valence edge less the second's. Of the four methods, the last is the result, and the only one that the check against measurements speaks of. The substrate only sets the lattice in the plane. Strain is positive under tension, against a lattice that in an alloy is interpolated linearly between calculated ones.", "barriers_from_the_first_layer_into_the_second_eV": {"r²SCAN": {"electrons": -0.407, "holes": -0.369}, "HSE06": {"electrons": -0.56, "holes": -0.23}, "dielectric-dependent hybrid": {"electrons": -0.527, "holes": -0.082}, "that hybrid with spin–orbit coupling": {"electrons": -0.383, "holes": -0.082}}, "calculated_alignment": "between straddling and staggered, as one barrier is under 0.1 eV", "layers": [{"material": "K₀.₅Na₀.₅TaO₃", "is_an_ordered_model_of_an_alloy": true, "strains_along_the_cell_vectors_in_the_plane_percent": [0.0, 0.0], "principal_strains_in_the_plane_percent": [0.0, 0.0], "strain_along_the_growth_percent": 1.03, "mean_bonds_A": {"Ta–O": 1.976}, "mean_B_O_B_angles_degrees": {"in the plane": 176.8, "across the plane": 177.8}, "electronic_permittivity_r2scan": 4.76, "share_of_exact_exchange": 0.21, "orbitals_of_the_edges_r2scan": {"valence": {"O 2p": 1.0}, "conduction": {"Ta 5d": 0.999}}, "gap_eV": {"r²SCAN": 2.736, "HSE06": 3.693, "dielectric-dependent hybrid": 4.089, "that hybrid with spin–orbit coupling": 3.946}, "structure_before_relaxing_A": {"symbols": ["O", "O", "O", "O", "O", "O", "O", "O", "O", "O", "O", "O", "Ta", "Ta", "Ta", "Ta", "K", "Na", "K", "Na"], "cell": [[5.567, 0.0, 0.0], [0.0, 5.567, 0.0], [0.0, 0.0, 7.873]], "positions": [[1.252575, 1.530925, -0.196823], [4.036075, 1.252575, 0.196823], [1.530925, 4.314425, -0.196823], [4.314425, 4.036075, 0.196823], [0.278353, 0.0, 1.96825], [2.505147, 2.7835, 1.96825], [1.252575, 1.530925, 4.133323], [4.036075, 1.252575, 3.739677], [1.530925, 4.314425, 4.133323], [4.314425, 4.036075, 3.739677], [-0.278353, 0.0, 5.90475], [3.061853, 2.7835, 5.90475], [0.0, 0.0, 0.0], [2.7835, 2.7835, 0.0], [0.0, 0.0, 3.9365], [2.7835, 2.7835, 3.9365], [2.7835, 0.0, 1.96825], [0.0, 2.7835, 1.96825], [2.7835, 0.0, 5.90475], [0.0, 2.7835, 5.90475]]}, "structure_after_relaxing_A": {"symbols": ["O", "O", "O", "O", "O", "O", "O", "O", "O", "O", "O", "O", "Ta", "Ta", "Ta", "Ta", "K", "Na", "K", "Na"], "cell": [[5.567, 0.0, 0.0], [0.0, 5.567, 0.0], [0.0, 0.0, 7.953786]], "positions": [[1.34385, 1.43965, 7.916644], [4.151273, 1.36775, -0.00194], [1.415727, 4.19925, 7.955727], [4.22315, 4.12735, 0.037143], [0.020175, 0.032599, 1.988447], [2.753797, 2.760869, 1.988447], [1.34385, 1.43965, 4.014036], [4.151273, 1.36775, 3.978834], [1.415727, 4.19925, 3.974953], [4.22315, 4.12735, 3.93975], [5.546825, -0.032599, 5.96534], [2.813203, 2.806131, 5.96534], [-0.0, 0.0, 0.0], [2.7835, 2.7835, 0.0], [-0.0, 0.0, 3.976893], [2.7835, 2.7835, 3.976893], [2.786238, -0.002711, 1.988447], [0.003369, 2.779999, 1.988447], [2.780762, 0.002711, 5.96534], [-0.003369, 2.787001, 5.96534]]}}, {"material": "Sr₀.₅Ca₀.₅Sn₀.₂₅Ge₀.₇₅O₃", "is_an_ordered_model_of_an_alloy": true, "strains_along_the_cell_vectors_in_the_plane_percent": [2.94, 2.94], "principal_strains_in_the_plane_percent": [2.94, 2.94], "strain_along_the_growth_percent": -1.6, "mean_bonds_A": {"Sn–O": 2.054, "Ge–O": 1.936}, "mean_B_O_B_angles_degrees": {"in the plane": 163.4, "across the plane": 158.5}, "electronic_permittivity_r2scan": 4.25, "share_of_exact_exchange": 0.235, "orbitals_of_the_edges_r2scan": {"valence": {"O 2p": 0.997}, "conduction": {"O 2s": 0.192, "O 2p": 0.299, "Sn 5s": 0.133, "Ge 4s": 0.344, "Sr 5s": 0.014, "Ca 4s": 0.014}}, "gap_eV": {"r²SCAN": 1.96, "HSE06": 2.903, "dielectric-dependent hybrid": 3.479, "that hybrid with spin–orbit coupling": 3.481}, "structure_before_relaxing_A": {"symbols": ["O", "O", "O", "O", "O", "O", "O", "O", "O", "O", "O", "O", "Sn", "Ge", "Ge", "Ge", "Sr", "Ca", "Sr", "Ca"], "cell": [[5.567, 0.0, 0.0], [0.0, 5.567, 0.0], [0.0, 0.0, 7.51618]], "positions": [[1.252575, 1.530925, -0.187906], [4.036075, 1.252575, 0.187906], [1.530925, 4.314425, -0.187906], [4.314425, 4.036075, 0.187906], [0.278348, 0.0, 1.879045], [2.505152, 2.7835, 1.879045], [1.252575, 1.530925, 3.945996], [4.036075, 1.252575, 3.570184], [1.530925, 4.314425, 3.945996], [4.314425, 4.036075, 3.570184], [-0.278348, 0.0, 5.637135], [3.061848, 2.7835, 5.637135], [0.0, 0.0, 0.0], [2.7835, 2.7835, 0.0], [0.0, 0.0, 3.75809], [2.7835, 2.7835, 3.75809], [2.7835, 0.0, 1.879045], [0.0, 2.7835, 1.879045], [2.7835, 0.0, 5.637135], [0.0, 2.7835, 5.637135]]}, "structure_after_relaxing_A": {"symbols": ["O", "O", "O", "O", "O", "O", "O", "O", "O", "O", "O", "O", "Sn", "Ge", "Ge", "Ge", "Sr", "Ca", "Sr", "Ca"], "cell": [[5.567, 0.0, 0.0], [0.0, 5.567, 0.0], [-0.013536, 0.013578, 7.525263]], "positions": [[1.245024, 1.64809, 7.231778], [3.949614, 1.284351, 0.140624], [1.603849, 4.296226, 7.384639], [4.30844, 3.932488, 0.293485], [0.281352, 0.195753, 1.979053], [2.419872, 2.709806, 1.911049], [1.288491, 1.493461, 4.051568], [4.120582, 1.363317, 3.614934], [1.432882, 4.217261, 3.910329], [4.264973, 4.087116, 3.473695], [5.272112, -0.182175, 5.54621], [3.133592, 2.870772, 5.614214], [0.0, -0.0, -0.0], [2.7835, 2.7835, -0.0], [-0.006768, 0.006789, 3.762632], [2.776732, 2.790289, 3.762632], [2.791999, -0.071644, 1.933783], [0.000343, 2.674516, 1.979783], [2.761465, 0.085221, 5.59148], [-0.013879, 2.906061, 5.54548]]}}], "superlattice": {"thicknesses_A": {"K₀.₅Na₀.₅TaO₃": 21.9, "Sr₀.₅Ca₀.₅Sn₀.₂₅Ge₀.₇₅O₃": 24.5}, "atoms_held": [1, 3, 6, 8, 11, 14, 17, 20, 23, 26, 29, 31, 34, 36, 39, 42, 45, 48, 51, 53, 56, 59, 63, 66, 70, 73, 76, 79, 82, 85, 89, 92, 95, 98, 102, 105, 108, 111, 115, 118], "structure_before_relaxing_A": {"symbols": ["O", "O", "O", "O", "O", "O", "O", "O", "O", "O", "O", "O", "O", "O", "O", "O", "O", "O", "O", "O", "O", "O", "O", "O", "O", "O", "O", "O", "O", "O", "O", "O", "O", "Ta", "Ta", "Ta", "Ta", "Ta", "Ta", "Ta", "Ta", "Ta", "Ta", "Ta", "K", "K", "K", "Na", "Na", "Na", "K", "K", "Na", "Na", "Na", "O", "O", "O", "O", "O", "O", "O", "O", "O", "O", "O", "O", "O", "O", "O", "O", "O", "O", "O", "O", "O", "O", "O", "O", "O", "O", "O", "O", "O", "O", "O", "O", "O", "O", "O", "O", "O", "O", "O", "Sn", "Sn", "Sn", "Ge", "Ge", "Ge", "Ge", "Ge", "Ge", "Ge", "Ge", "Ge", "Ge", "Sr", "Sr", "Sr", "Ca", "Ca", "Ca", "Sr", "Sr", "Sr", "Sr", "Ca", "Ca", "Ca"], "cell": [[5.567, 0.0, 0.0], [0.0, 5.567, 0.0], [-0.043992, 0.044128, 46.330016]], "positions": [[1.299858, 1.483778, 46.292874], [1.34385, 1.43965, 7.916644], [1.34385, 1.43965, 15.87043], [4.151273, 1.36775, 7.951846], [4.151273, 1.36775, 15.905632], [1.415727, 4.19925, 0.001941], [1.415727, 4.19925, 7.955727], [1.415727, 4.19925, 15.909513], [4.22315, 4.12735, 7.990929], [4.22315, 4.12735, 15.944715], [0.020175, 0.032599, 1.988447], [0.020175, 0.032599, 9.942233], [0.020175, 0.032599, 17.896019], [2.753797, 2.760869, 1.988447], [2.753797, 2.760869, 9.942233], [2.753797, 2.760869, 17.896019], [1.34385, 1.43965, 4.014036], [1.34385, 1.43965, 11.967822], [1.34385, 1.43965, 19.921608], [4.151273, 1.36775, 3.978834], [4.151273, 1.36775, 11.93262], [4.151273, 1.36775, 19.886406], [1.415727, 4.19925, 3.974953], [1.415727, 4.19925, 11.928739], [1.415727, 4.19925, 19.882525], [4.22315, 4.12735, 3.93975], [4.22315, 4.12735, 11.893536], [4.22315, 4.12735, 19.847322], [5.546825, 5.534401, 5.96534], [5.546825, 5.534401, 13.919126], [2.813203, 2.806131, 5.96534], [2.813203, 2.806131, 13.919126], [2.813203, 2.806131, 21.872912], [0.0, 0.0, -0.0], [0.0, 5.567, 7.953786], [0.0, 5.567, 15.907572], [2.7835, 2.7835, 7.953786], [2.7835, 2.7835, 15.907572], [0.0, 5.567, 3.976893], [0.0, 5.567, 11.930679], [0.0, 5.567, 19.884465], [2.7835, 2.7835, 3.976893], [2.7835, 2.7835, 11.930679], [2.7835, 2.7835, 19.884465], [2.786238, 5.564289, 1.988447], [2.786238, 5.564289, 9.942233], [2.786238, 5.564289, 17.896019], [0.003369, 2.779999, 1.988447], [0.003369, 2.779999, 9.942233], [0.003369, 2.779999, 17.896019], [2.780762, 5.569711, 5.96534], [2.780762, 5.569711, 13.919126], [-0.003369, 2.787001, 5.96534], [-0.003369, 2.787001, 13.919126], [-0.003369, 2.787001, 21.872912], [1.255176, 1.637907, 23.460742], [1.24164, 1.651485, 30.986005], [1.228104, 1.665063, 38.511268], [3.94623, 1.287746, 23.894851], [3.932694, 1.301324, 31.420114], [3.919158, 1.314902, 38.945377], [3.949614, 1.284351, 0.140624], [1.614001, 4.286043, 23.613603], [1.600465, 4.299621, 31.138866], [1.586929, 4.313199, 38.664129], [4.305056, 3.935883, 24.047712], [4.29152, 3.949461, 31.572975], [4.277984, 3.963039, 39.098238], [4.30844, 3.932488, 0.293485], [0.277968, 0.199148, 25.73328], [0.264432, 0.212726, 33.258543], [0.250896, 0.226304, 40.783806], [2.416488, 2.713201, 25.665276], [2.402952, 2.726779, 33.190539], [2.389416, 2.740357, 40.715802], [1.285107, 1.496856, 27.805795], [1.271571, 1.510434, 35.331058], [1.258035, 1.524012, 42.856321], [4.117198, 1.366712, 27.369161], [4.103662, 1.38029, 34.894424], [4.090126, 1.393868, 42.419687], [1.429498, 4.220656, 27.664556], [1.415962, 4.234234, 35.189819], [1.402426, 4.247812, 42.715082], [4.261589, 4.090511, 27.227922], [4.248053, 4.104089, 34.753185], [4.234517, 4.117667, 42.278448], [5.282264, 5.374642, 21.775174], [5.268728, 5.38822, 29.300437], [5.255192, 5.401798, 36.8257], [5.241656, 5.415376, 44.350963], [3.130208, 2.874167, 29.368441], [3.116672, 2.887745, 36.893704], [3.103136, 2.901323, 44.418967], [-0.003384, 5.570395, 23.754227], [-0.01692, 5.583973, 31.27949], [-0.030456, 5.597551, 38.804753], [2.780116, 2.786895, 23.754227], [2.76658, 2.800473, 31.27949], [2.753044, 2.814051, 38.804753], [2.7835, 2.7835, -0.0], [-0.010152, 5.577184, 27.516859], [-0.023688, 5.590762, 35.042122], [-0.037224, 5.60434, 42.567385], [2.773348, 2.793684, 27.516859], [2.759812, 2.807262, 35.042122], [2.746276, 2.82084, 42.567385], [2.788615, 5.498751, 25.68801], [2.775079, 5.512329, 33.213273], [2.761543, 5.525907, 40.738536], [-0.003041, 2.677911, 25.73401], [-0.016577, 2.691489, 33.259273], [-0.030113, 2.705067, 40.784536], [2.771617, 0.075038, 21.820444], [2.758081, 0.088616, 29.345707], [2.744545, 0.102194, 36.87097], [2.731009, 0.115772, 44.396233], [-0.017263, 2.909456, 29.299707], [-0.030799, 2.923034, 36.82497], [5.522665, 2.936612, 44.350233]]}, "structure_after_relaxing_A": {"symbols": ["O", "O", "O", "O", "O", "O", "O", "O", "O", "O", "O", "O", "O", "O", "O", "O", "O", "O", "O", "O", "O", "O", "O", "O", "O", "O", "O", "O", "O", "O", "O", "O", "O", "Ta", "Ta", "Ta", "Ta", "Ta", "Ta", "Ta", "Ta", "Ta", "Ta", "Ta", "K", "K", "K", "Na", "Na", "Na", "K", "K", "Na", "Na", "Na", "O", "O", "O", "O", "O", "O", "O", "O", "O", "O", "O", "O", "O", "O", "O", "O", "O", "O", "O", "O", "O", "O", "O", "O", "O", "O", "O", "O", "O", "O", "O", "O", "O", "O", "O", "O", "O", "O", "O", "Sn", "Sn", "Sn", "Ge", "Ge", "Ge", "Ge", "Ge", "Ge", "Ge", "Ge", "Ge", "Ge", "Sr", "Sr", "Sr", "Ca", "Ca", "Ca", "Sr", "Sr", "Sr", "Sr", "Ca", "Ca", "Ca"], "cell": [[5.567, 0.0, 0.0], [0.0, 5.567, 0.0], [-0.043992, 0.044128, 46.330016]], "positions": [[1.361261, 1.472339, 46.168049], [1.34385, 1.43965, 7.916644], [1.334406, 1.448804, 15.809558], [4.151273, 1.36775, 7.951846], [4.147856, 1.371246, 15.912948], [1.412906, 4.138031, -0.102507], [1.415727, 4.19925, 7.955727], [1.412342, 4.206818, 15.897649], [4.22315, 4.12735, 7.990929], [4.224471, 4.129737, 15.987498], [0.08624, 0.04937, 1.995975], [0.020175, 0.032599, 9.942233], [0.092814, 0.114792, 17.878526], [2.67373, 2.75033, 1.935865], [2.753797, 2.760869, 9.942233], [2.645671, 2.721204, 17.891673], [1.332919, 1.443154, 4.039823], [1.34385, 1.43965, 11.967822], [1.300403, 1.491014, 20.059839], [4.143954, 1.362614, 3.940507], [4.151273, 1.36775, 11.93262], [4.040162, 1.224495, 19.861194], [1.413289, 4.207829, 3.985679], [1.415727, 4.19925, 11.928739], [1.572489, 4.321126, 19.932454], [4.223403, 4.128256, 3.890197], [4.22315, 4.12735, 11.893536], [4.364441, 3.994581, 19.638712], [5.528038, 5.528626, 5.96678], [5.546825, 5.534401, 13.919126], [2.829908, 2.808243, 5.946483], [2.813203, 2.806131, 13.919126], [3.017783, 2.884111, 21.840093], [-0.010713, 0.001674, 0.079093], [0.0, 5.567, 7.953786], [0.009273, 5.569152, 15.885248], [2.7835, 2.7835, 7.953786], [2.780641, 2.777105, 15.918353], [-0.00145, 5.572564, 4.004436], [0.0, 5.567, 11.930679], [0.011502, 5.57725, 19.836954], [2.772836, 2.787087, 3.911555], [2.7835, 2.7835, 11.930679], [2.829371, 2.812523, 19.905484], [2.784248, 5.564332, 1.965641], [2.786238, 5.564289, 9.942233], [2.801426, 5.557006, 17.855184], [-0.009708, 2.788139, 1.926729], [0.003369, 2.779999, 9.942233], [0.045303, 2.763043, 17.823597], [2.779247, 5.571444, 5.955958], [2.780762, 5.569711, 13.919126], [-0.013702, 2.791726, 5.940632], [-0.003369, 2.787001, 13.919126], [-0.0229, 2.85382, 22.02339], [1.324246, 1.570765, 23.502907], [1.24164, 1.651485, 30.986005], [1.220211, 1.671405, 38.525213], [3.973927, 1.300626, 23.864754], [3.932694, 1.301324, 31.420114], [3.906194, 1.305677, 38.962598], [4.173984, 1.4223, 0.032726], [1.618636, 4.274252, 23.699802], [1.600465, 4.299621, 31.138866], [1.595984, 4.321574, 38.681685], [4.265361, 3.960922, 24.081313], [4.29152, 3.949461, 31.572975], [4.282035, 3.955996, 39.121759], [4.183074, 4.131782, 0.11551], [0.256096, 0.212936, 25.747339], [0.264432, 0.212726, 33.258543], [0.232645, 0.234812, 40.810606], [2.434638, 2.6669, 25.693906], [2.402952, 2.726779, 33.190539], [2.39297, 2.749111, 40.745985], [1.289623, 1.486969, 27.823709], [1.271571, 1.510434, 35.331058], [1.252624, 1.523763, 42.884461], [4.129214, 1.374202, 27.407053], [4.103662, 1.38029, 34.894424], [4.068047, 1.401445, 42.483402], [1.425251, 4.212423, 27.652978], [1.415962, 4.234234, 35.189819], [1.397828, 4.248548, 42.739393], [4.25204, 4.091874, 27.238019], [4.248053, 4.104089, 34.753185], [4.249078, 4.13499, 42.369926], [5.364095, 5.376101, 21.768524], [5.27222, 5.370308, 29.306972], [5.255192, 5.401798, 36.8257], [5.339464, 5.51296, 44.410011], [3.126028, 2.884693, 29.379314], [3.116672, 2.887745, 36.893704], [3.024393, 2.901356, 44.458189], [-0.001004, 5.550708, 23.766527], [-0.01692, 5.583973, 31.27949], [-0.031467, 5.596676, 38.817767], [2.776772, 2.783191, 23.802843], [2.76658, 2.800473, 31.27949], [2.749445, 2.811156, 38.815728], [2.783012, 2.787776, 0.049627], [-0.00826, 5.58767, 27.528604], [-0.023688, 5.590762, 35.042122], [-0.034373, 5.565072, 42.600249], [2.783855, 2.801681, 27.532116], [2.759812, 2.807262, 35.042122], [2.698218, 2.772683, 42.607945], [2.785774, 5.527759, 25.703591], [2.775079, 5.512329, 33.213273], [2.765265, 5.506484, 40.77198], [0.008687, 2.690263, 25.745638], [-0.016577, 2.691489, 33.259273], [-0.05425, 2.694732, 40.831613], [2.7622, 0.077613, 21.919076], [2.759649, 0.082158, 29.349301], [2.744545, 0.102194, 36.87097], [2.748332, 0.040705, 44.455135], [-0.018216, 2.907211, 29.299811], [-0.030799, 2.923034, 36.82497], [5.464791, 2.863957, 44.430108]]}}, "run_times": ["r²SCAN relaxation of a strained layer in the DFT code, 4 runs (20 atoms): 34 to 81 s each on 16 vCPUs (AMD EPYC, Intel Xeon).", "r²SCAN bands and permittivity of a strained layer in the DFT code, 2 runs (20 atoms): 63 to 265 s each on 16 vCPUs (AMD EPYC, Intel Xeon).", "r²SCAN, HSE06, dielectric-dependent hybrid and spin–orbit levels of a strained layer in the DFT code, 2 runs (20 atoms): 129 to 274 s each on 16 vCPUs (AMD EPYC, Intel Xeon).", "r²SCAN relaxation of the superlattice (120 atoms): 256 s on 16 vCPUs (Intel Xeon)."]}